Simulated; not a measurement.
{"molecule": "NiBr(NH2)", "what": "The cross section and rate for the ionisation of amidobromonickel by electrons, with its polarisability, in the gas", "formula": "H2BrNNi", "ligands": {"NH2": "amido"}, "about": "Each species is calculated as one molecule in vacuum, in its lowest form found. Molecules are chosen to fill series, and some have never been made.", "series": ["The ions of MBr(NH2), in the gas", "The ions of Ni(NH2)X, in the gas", "The ions of NiBrX, in the gas", "The ions of NiBr₂₋ₙ(NH2)ₙ, in the gas"], "method": {"structure": "The lowest form found of the neutral, a triplet, from starts that the learned potential OrbMol-v2 proposed. It was relaxed in ωB97X-D3(BJ), in PySCF.", "cross_section": "The binary-encounter-Bethe (BEB) model of Kim and Rudd (Phys. Rev. A 50, 3954), a formula with no fitted constant, on the binding and kinetic energies of Hartree–Fock orbitals from PySCF 2.15.1. Those are in def2-TZVP. The level with the largest share (80%) of the orbital that ωB97X-D3(BJ)'s ion lacks is moved to ωB97M-V's vertical ionisation energy, as is any that lies above that, and the others keep Hartree–Fock's energies, which are often too deep. The rates depend strongly on those levels, so they're rougher than the peak. It's the total over all the ions that a collision gives, but leaves out excitation followed by autoionisation. Orbitals of like energies are listed together. Atoms beyond Ne have that basis uncontracted, and SBKJC core potentials, after Huo and Kim (Chem. Phys. Lett. 319, 576). Ionisation from those cores is left out.", "on_G₀W₀'s_levels": "The same sum, on ωB97X-D3(BJ)'s orbitals in that basis, with their binding energies from PySCF's G₀W₀ (density-fitted, by analytic continuation), and with no level moved. Each estimates a band of the photoelectron spectrum, without spin–orbit coupling, though beyond about 20 eV a real band often breaks up into satellites. Levels that DFT puts deeper than 40 eV only keep DFT's energies, and are marked so. A level's make-up is Löwdin's, in the free atoms' orbitals. Each spin has levels of its own, which only roughly stand for the ion's multiplets.", "dipole_and_polarisability": "ωB97M-V without its VV10 term, in PySCF, with all electrons in x2c-TZVPPall and diffuse functions. The polarisability is the electronic part alone, from the dipole in small static fields."}, "checks_against_measurements": ["On 1 measured peak cross section of a transition metal's compound, BEB on Hartree–Fock's levels is off by 0.30 Å² (2.0%), but that is too few to judge. BEB on G₀W₀'s levels is off by 9.7%.", "The rates, and the cross sections away from the peak, aren't checked.", "On 23 measured first photoelectron bands of transition metals' compounds (mostly closed shells), G₀W₀ is off by a mean of 0.25 eV (2.6%) and at most 0.7 eV, which passes the limit of 5% that was set beforehand. Their deeper levels aren't checked.", "On 16 measured polarisabilities (of hydrides, halides, three metallocenes and OsO4), ωB97M-V is off by a mean of 0.31 Å³ (3.6%), which passes the limit of 6% that was set beforehand, as do its trends. It had no case like this one, so this counts as unchecked."], "doubts": ["Some of these results are doubtful; see the notes after them."], "vertical_ionisation_energy_eV": {"ωB97M-V": 9.64, "PBE0-D3(BJ)": 9.48, "r²SCAN-D4": 9.33, "B2GP-PLYP-D3(BJ)": 9.68, "CCSD(T)": 9.67}, "Hartree–Fock_orbitals_[binding_eV,kinetic_eV,electrons]": [[10.5, 42.6, 1, "moved to the ionisation energy"], [10.6, 39.7, 1], [10.9, 21.7, 2], [11.0, 18.2, 1], [11.1, 22.4, 1], [12.3, 22.9, 2], [14.0, 61.1, 1], [14.2, 79.9, 1], [16.6, 78.8, 1], [16.8, 50.9, 1], [17.8, 240.6, 1], [18.4, 190.3, 1], [19.0, 194.1, 1], [20.1, 238.3, 2], [20.6, 229.9, 1], [21.7, 240.2, 2], [27.2, 14.7, 1], [27.3, 17.2, 1], [29.9, 51.7, 2], [87.3, 125.8, 3], [94.3, 127.6, 3], [133.9, 66.3, 1], [139.8, 66.9, 1], [422.4, 601.9, 2]], "BEB_cross_section_Å²": {"10 eV": 0.0211, "12 eV": 0.478, "15 eV": 1.88, "20 eV": 3.98, "30 eV": 6.69, "50 eV": 8.86, "70 eV": 9.3, "100 eV": 9.05, "200 eV": 7.37, "500 eV": 4.55, "1000 eV": 2.84}, "its_peak": {"eV": 72, "Å²": 9.3}, "BEB_rate_coefficient_for_Maxwellian_electrons_m³_per_s": {"kT = 2 eV": {"value": 2.8e-16, "with_the_methods'_highest_and_lowest_ionisation_energies": [2.8e-16, 2.9e-16]}, "kT = 3 eV": {"value": 2.3e-15, "with_the_methods'_highest_and_lowest_ionisation_energies": [2.3e-15, 2.4e-15]}, "kT = 5 eV": {"value": 1.4e-14, "with_the_methods'_highest_and_lowest_ionisation_energies": [1.4e-14, 1.5e-14]}, "kT = 10 eV": {"value": 7e-14, "with_the_methods'_highest_and_lowest_ionisation_energies": [6.9e-14, 7e-14]}}, "on_G₀W₀'s_levels": {"G₀W₀_levels_[binding_eV,kinetic_eV,electrons,make-up]": [[9.9, 49.2, 1, "67% Br 4p, 26% N 2p"], [10.0, 31.2, 2, "76% Br 4p"], [10.0, 38.1, 1, "92% Br 4p"], [10.6, 69.0, 1, "36% Br 4p, 36% N 2p"], [10.7, 39.4, 1, "66% N 2p, 31% Br 4p"], [11.1, 72.5, 1, "63% Br 4p, 23% Ni 3d"], [11.3, 36.7, 1, "77% Br 4p"], [11.4, 144.5, 1, "54% Ni 3d, 20% N 2p"], [11.6, 238.5, 1, "100% Ni 3d"], [12.1, 127.3, 1, "39% Ni 3d, 38% N 2p"], [12.4, 210.2, 1, "86% Ni 3d"], [13.0, 243.5, 1, "100% Ni 3d"], [13.5, 219.8, 2, "88% Ni 3d"], [14.0, 223.6, 1, "91% Ni 3d"], [14.8, 82.9, 1, "54% N 2p, 26% Ni 3d"], [15.8, 147.9, 1, "57% Ni 3d, 32% N 2p"], [16.9, 46.2, 1, "62% N 2p, 29% H 1s"], [17.1, 53.2, 1, "60% N 2p, 27% H 1s"], [23.0, 14.8, 2, "94% Br 4s"], [26.7, 52.0, 2, "64% N 2s, 30% H 1s"], [75.0, 125.4, 3, "100% Ni 3p", "DFT's"], [77.7, 126.5, 3, "100% Ni 3p", "DFT's"], [116.0, 66.0, 1, "99% Ni 3s", "DFT's"], [118.5, 66.4, 1, "99% Ni 3s", "DFT's"], [392.3, 601.4, 2, "100% N 1s", "DFT's"]], "BEB_cross_section_Å²": {"10 eV": 0.00958, "12 eV": 0.686, "15 eV": 2.08, "20 eV": 4.2, "30 eV": 7.07, "50 eV": 9.53, "70 eV": 10.2, "100 eV": 10.1, "200 eV": 8.52, "500 eV": 5.4, "1000 eV": 3.41}, "its_peak": {"eV": 81, "Å²": 10.2}, "BEB_rate_coefficient_for_Maxwellian_electrons_m³_per_s": {"kT = 2 eV": 3.4e-16, "kT = 3 eV": 2.6e-15, "kT = 5 eV": 1.6e-14, "kT = 10 eV": 7.4e-14}, "agreement": "Its first level, at 9.90 eV, is 3% above ωB97M-V's vertical ionisation energy. Its peak is 10% above that on Hartree–Fock's levels, and its rate at kT = 3 eV is 14% above theirs."}, "in_ωB97M-V": {"dipole_moment_D": 3.65, "mean_polarisability_Å³": 9.62}, "atoms_in_ωB97X-D3(BJ)_Å": "Ni 0.000 0.000 0.000; Br 0.582 -1.302 -1.740; N -0.461 1.032 1.368; H -1.361 1.477 1.488; H 0.134 1.268 2.151", "notes_on_the_results": {"doubts": ["In ωB97M-V, NiBr(NH2)⁺ at the neutral's structure is a mixture of spins (⟨S²⟩ is 1.56, against 0.75 for a pure doublet), and no energy is corrected for that.", "The run of NiBr(NH2)⁺ at the neutral's structure with spin–orbit coupling didn't converge in its own spin, so its values lack that shift."]}, "run_times": ["ωB97X-D3(BJ) relaxations of a neutral species, with its vibrations, and its single points in four functionals and with spin–orbit coupling, and its ions at that structure, its Hartree–Fock orbitals and its dipole in small fields, in PySCF (5 atoms): 1,177 s on 4 vCPUs (AMD EPYC).", "ωB97X-D3(BJ) single points of a neutral and its cation, with the neutral's Hartree–Fock orbitals and G0W0 levels, in PySCF (5 atoms): 160 s on 4 vCPUs (Intel Xeon)."]}